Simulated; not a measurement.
{"material": "amorphous SiO₂/largely crystalline HfO₂ with an oxide layer of 75% Ca and 25% W", "family": "dipole layers between amorphous silica and largely crystalline hafnia", "design": {"dopant": "W", "codopant": "Ca", "share": 75}, "added_cations_1e14_per_cm2": {"Ca": 5.44, "W": 1.81}, "method": "Learned potentials made this structure. NEP89 quenched the two films, and PET-MAD relaxed them, and then, with every mass set to 25 u, melted the middle of the stack at 5000 K, held it at 3200 K for 4.5 ps, cooled it to 1400 K in 9 ps and then to 100 K, and relaxed it. r²SCAN at 500 eV (PAW, Γ point, dipole correction) then relaxed it for up to 12 steps, towards 0.12 eV/Å. Atoms tagged 0 stayed where the potentials put them, and those tagged 2 moved as one body. The undoped stacks' and crystalline oxides' values were calculated beforehand in the DFT code, with the same PAW files. A threshold shift is the vacuum step of a blank, which is the same stack with a layer of HfO₂, less this stack's.", "check_against_measurements": "This method missed its check: for six elements, differences between mean shifts were 0.32 V off, where 0.25 was allowed and predicting no change gives 0.44. That supports a large change's direction, and not its size. The other quantities are unchecked. No measured shift was compared for Ca. No measured shift was compared for W.", "limits": "There is no silicon channel, gate metal or fixed charge, and the layer was put at the interface by hand. The potentials have no explicit long-range electrostatics. PET-MAD's energies favour large dipoles more than r²SCAN's do, so it probably exaggerates differences between layers. The slab's free faces can set its gap. The melt's height is fixed by an assumed volume for each oxide, which the added thickness mostly repeats.", "note": "This is one small glass. Its step scatters from glass to glass by 0.6 to 1.2 V, depending on the layer, so only the mean of many is a prediction. A state's shares are as the DFT code divides it among the atoms, and another division would give other shares.", "zero_of_the_shifts": "The blank only adds HfO₂ to HfO₂, which should shift nothing, yet its vacuum step lies 0.26 ± 0.05 V from that of the stack with no layer, for an unknown cause. So the zero of these shifts is unsure by about that much, and those from the blank were mostly more negative than the measured ones.", "threshold_shift_of_all_cells_V": {"mean": -0.67, "standard_error": 0.084, "cells": 128, "mean_from_the_stack_with_no_layer": -0.406}, "r2SCAN": {"vacuum_step_hafnia_less_silica_eV": 1.214, "slab_gap_eV": 2.544, "highest_filled_state_shares": {"Si": 0.02, "O": 0.94, "Hf": 0.01, "Ca": 0.01, "W": 0.01}, "lowest_empty_state_shares": {"Si": 0.32, "O": 0.64, "Hf": 0.0, "Ca": 0.04, "W": 0.0}, "threshold_shift_V": -2.841, "largest_force_left_eV_per_angstrom": 0.497, "dopants": {"Ca": {"effective_coordination_number": 4.34, "oxygen_bond_angstrom": 2.305, "share_of_its_oxygens_on_Si": 0.35, "share_of_its_oxygens_on_Hf": 0.48}, "W": {"effective_coordination_number": 4.83, "oxygen_bond_angstrom": 1.876, "share_of_its_oxygens_on_Si": 0.18, "share_of_its_oxygens_on_Hf": 0.45}}, "Si_O_Si_bridges": 44, "oxygens_on_one_Si": 8, "O_O_bonds": 0}, "structure_from_the_learned_potentials": {"cell_angstrom": [10.5, 10.5, 29.0], "elements": "Si Si O O Si O O Si O Si Si Si O O O O Si Si O O O O Si O O O O O Si O Si O O O O O Si O Si O Si O O O O O O O O O Si O Si Si Si Si O Si O O O O O Si Si O O O O O O Si O O O O O O Hf O O O O O Hf O O Hf O Hf O O Hf O O O Hf Hf O Hf Hf O O Hf O O O O Hf Hf O Hf Hf Hf O O O O Hf O O O O O O O Hf O Hf Hf O O Hf O O O O Hf Hf Hf O Hf O O O Ca O O Ca Ca O Ca O O O O O W Ca O W O Ca O", "tags": "10011110111001011101001010100101101010011100011111101000111000010011101011221221211222222111112112122221121222212121111222111111212221212121112211111111111111111111", "positions_angstrom": [[6.885, 4.811, 13.331], [10.06, 7.42, 6.218], [2.42, 7.739, 7.357], [3.751, 8.102, 9.661], [8.713, 10.367, 10.472], [0.704, 3.14, 9.606], [6.01, 5.602, 9.785], [6.4, 3.985, 6.765], [4.843, 1.012, 10.8], [1.602, 1.279, 13.358], [1.138, 2.689, 15.686], [7.18, 6.887, 5.912], [9.618, 8.591, 7.27], [2.87, 0.615, 12.612], [2.889, 2.609, 8.281], [0.693, 9.014, 9.408], [0.508, 1.887, 10.668], [7.199, 4.421, 9.549], [6.654, 5.325, 5.822], [8.346, 5.31, 12.711], [2.307, 5.9, 5.561], [6.117, 7.909, 5.181], [4.853, 5.226, 10.937], [0.992, 3.598, 6.755], [3.974, 4.222, 10.006], [8.722, 7.001, 5.352], [10.154, 6.872, 11.086], [6.251, 1.048, 8.328], [8.091, 9.01, 7.635], [6.461, 6.083, 14.278], [3.432, 8.661, 8.207], [0.793, 0.058, 14.139], [9.546, 1.23, 10.261], [0.709, 1.144, 8.202], [5.677, 4.651, 12.174], [4.889, 4.062, 7.334], [8.646, 6.207, 11.37], [2.571, 5.163, 8.035], [4.986, 8.916, 5.806], [1.805, 8.209, 11.582], [1.422, 10.441, 9.022], [7.233, 0.415, 10.841], [0.806, 8.001, 5.314], [0.138, 6.085, 6.979], [6.625, 2.439, 6.183], [10.205, 2.898, 15.068], [6.66, 2.964, 10.083], [7.585, 7.375, 11.283], [9.657, 9.418, 11.4], [8.518, 5.038, 10.196], [3.372, 7.987, 11.271], [2.778, 10.134, 8.199], [0.304, 8.345, 10.89], [1.266, 2.675, 8.089], [3.678, 4.028, 8.401], [6.469, 0.862, 6.704], [3.987, 6.498, 11.493], [4.41, 0.256, 12.264], [5.285, 0.537, 13.548], [7.447, 4.266, 7.964], [7.717, 10.283, 6.648], [4.834, 8.659, 7.413], [3.55, 8.438, 5.12], [6.208, 1.396, 9.99], [1.484, 5.181, 6.809], [7.299, 7.582, 7.398], [0.67, 2.095, 12.258], [8.135, 9.402, 9.195], [0.092, 2.7, 18.258], [5.354, 0.035, 5.779], [4.363, 9.107, 11.88], [2.321, 7.546, 5.742], [10.479, 9.79, 17.889], [7.874, 2.668, 18.191], [3.663, 4.442, 23.829], [6.108, 7.936, 23.877], [7.796, 0.938, 20.152], [6.428, 6.184, 22.065], [7.545, 0.936, 22.345], [2.536, 6.254, 18.225], [3.707, 6.181, 21.869], [9.488, 8.54, 15.349], [2.528, 7.942, 20.169], [8.962, 9.684, 21.868], [7.545, 4.435, 22.351], [8.916, 7.936, 23.826], [3.662, 0.937, 23.82], [2.296, 7.933, 22.347], [6.103, 0.931, 23.87], [1.346, 4.435, 18.399], [5.068, 0.913, 19.86], [10.35, 4.513, 19.907], [9.113, 9.75, 19.692], [7.846, 6.26, 18.457], [8.909, 0.938, 23.821], [6.324, 1.089, 16.295], [1.307, 7.939, 18.362], [10.21, 6.184, 23.454], [10.352, 8.038, 19.808], [2.296, 4.435, 22.351], [4.961, 9.682, 23.448], [6.427, 2.686, 22.063], [1.182, 9.684, 22.067], [6.618, 4.408, 18.503], [2.562, 9.736, 18.296], [6.107, 4.431, 23.88], [0.01, 6.257, 17.956], [8.955, 2.689, 21.869], [4.958, 6.182, 23.456], [2.293, 0.936, 22.349], [3.706, 2.692, 21.87], [9.304, 6.237, 19.779], [7.548, 7.934, 22.35], [4.017, 2.733, 19.772], [1.177, 6.183, 22.06], [10.332, 0.882, 19.986], [5.1, 4.55, 19.944], [7.814, 8.061, 20.216], [9.206, 2.696, 19.744], [8.914, 4.442, 23.826], [3.709, 9.682, 21.864], [1.176, 2.684, 22.059], [2.573, 0.894, 20.261], [5.075, 7.886, 19.9], [2.569, 4.486, 20.183], [2.609, 2.649, 18.41], [1.31, 1.032, 18.583], [5.208, 9.614, 18.011], [10.208, 9.683, 23.456], [3.893, 6.193, 19.725], [0.858, 7.932, 23.876], [0.852, 0.936, 23.878], [4.958, 2.684, 23.455], [5.357, 2.788, 18.191], [0.856, 4.432, 23.877], [7.832, 4.363, 20.205], [3.665, 7.935, 23.819], [3.951, 9.68, 19.758], [10.207, 2.685, 23.453], [6.572, 7.986, 18.484], [4.493, 4.692, 15.558], [6.458, 0.993, 18.322], [6.432, 9.683, 22.057], [8.955, 6.186, 21.868], [6.91, 3.408, 14.063], [8.786, 6.395, 16.311], [2.24, 2.325, 14.435], [1.318, 1.148, 16.462], [6.213, 8.049, 9.935], [7.34, 9.699, 15.591], [1.632, 0.712, 10.411], [5.017, 2.448, 14.928], [9.163, 0.509, 15.943], [7.749, 9.711, 18.157], [6.883, 7.658, 16.447], [1.473, 8.645, 16.28], [1.636, 4.003, 16.457], [0.075, 9.895, 15.814], [3.612, 9.466, 16.284], [7.053, 4.804, 16.52], [5.468, 6.101, 15.923], [4.368, 7.469, 15.6], [8.208, 2.669, 15.832], [5.29, 6.154, 17.922]]}, "structure_after_r2SCAN": {"cell_angstrom": [10.5, 10.5, 29.0], "elements": "Si Si O O Si O O Si O Si Si Si O O O O Si Si O O O O Si O O O O O Si O Si O O O O O Si O Si O Si O O O O O O O O O Si O Si Si Si Si O Si O O O O O Si Si O O O O O O Si O O O O O O Hf O O O O O Hf O O Hf O Hf O O Hf O O O Hf Hf O Hf Hf O O Hf O O O O Hf Hf O Hf Hf Hf O O O O Hf O O O O O O O Hf O Hf Hf O O Hf O O O O Hf Hf Hf O Hf O O O Ca O O Ca Ca O Ca O O O O O W Ca O W O Ca O", "tags": "10011110111001011101001010100101101010011100011111101000111000010011101011221221211222222111112112122221121222212121111222111111212221212121112211111111111111111111", "positions_angstrom": [[6.734, 5.293, 13.314], [10.06, 7.42, 6.218], [2.42, 7.739, 7.357], [3.755, 8.229, 9.696], [8.775, 10.485, 10.435], [0.701, 3.224, 9.531], [5.902, 5.63, 9.627], [6.4, 3.985, 6.765], [4.883, 0.917, 10.71], [1.772, 1.797, 13.331], [1.114, 3.451, 15.46], [7.18, 6.887, 5.912], [9.618, 8.591, 7.27], [3.097, 1.084, 12.688], [2.889, 2.609, 8.281], [0.667, 9.097, 9.412], [0.561, 2.024, 10.651], [7.111, 4.5, 9.529], [6.654, 5.325, 5.822], [8.253, 5.65, 12.722], [2.307, 5.9, 5.561], [6.117, 7.909, 5.181], [4.805, 5.347, 10.837], [0.992, 3.598, 6.755], [3.931, 4.241, 10.004], [8.722, 7.001, 5.352], [10.032, 6.981, 10.977], [6.251, 1.048, 8.328], [8.091, 9.01, 7.635], [6.233, 6.698, 13.984], [3.432, 8.661, 8.207], [0.937, 0.604, 14.051], [9.592, 1.356, 10.304], [0.709, 1.144, 8.202], [5.701, 4.897, 12.062], [4.889, 4.062, 7.334], [8.528, 6.351, 11.284], [2.571, 5.163, 8.035], [4.986, 8.916, 5.806], [1.706, 8.238, 11.575], [1.451, 10.487, 9.049], [7.268, 0.476, 10.795], [0.806, 8.001, 5.314], [0.138, 6.085, 6.979], [6.625, 2.439, 6.183], [10.21, 3.616, 14.775], [6.613, 3.016, 10.064], [7.457, 7.486, 11.052], [9.637, 9.518, 11.412], [8.409, 5.1, 10.219], [3.269, 8.047, 11.282], [2.778, 10.134, 8.199], [0.239, 8.418, 10.873], [1.266, 2.675, 8.089], [3.678, 4.028, 8.401], [6.469, 0.862, 6.704], [3.864, 6.554, 11.428], [4.468, 0.363, 12.284], [5.609, 0.402, 13.362], [7.447, 4.266, 7.964], [7.717, 10.283, 6.648], [4.834, 8.659, 7.413], [3.55, 8.438, 5.12], [6.224, 1.457, 9.96], [1.484, 5.181, 6.809], [7.299, 7.582, 7.398], [0.842, 2.463, 12.146], [8.215, 9.536, 9.152], [0.079, 3.562, 18.042], [5.354, 0.035, 5.779], [4.174, 9.221, 11.922], [2.321, 7.546, 5.742], [10.436, 10.613, 17.668], [7.86, 3.534, 17.996], [3.674, 5.329, 23.621], [6.12, 8.823, 23.668], [7.808, 1.814, 19.945], [6.44, 7.071, 21.856], [7.556, 1.823, 22.136], [2.555, 7.1, 18.016], [3.719, 7.068, 21.66], [9.503, 9.227, 15.181], [2.548, 8.808, 19.949], [8.973, 10.571, 21.659], [7.557, 5.322, 22.142], [8.927, 8.824, 23.617], [3.673, 1.824, 23.611], [2.308, 8.82, 22.138], [6.115, 1.819, 23.661], [1.346, 5.291, 18.165], [5.072, 1.783, 19.648], [10.378, 5.371, 19.695], [9.114, 10.594, 19.518], [7.861, 7.118, 18.244], [8.921, 1.825, 23.613], [6.308, 1.858, 16.152], [1.326, 8.756, 18.182], [10.221, 7.071, 23.245], [10.355, 8.894, 19.607], [2.308, 5.322, 22.142], [4.973, 10.569, 23.24], [6.438, 3.573, 21.854], [1.193, 10.572, 21.858], [6.636, 5.291, 18.311], [2.535, 10.613, 18.106], [6.119, 5.318, 23.672], [0.023, 7.087, 17.758], [8.967, 3.576, 21.66], [4.97, 7.07, 23.248], [2.305, 1.823, 22.14], [3.718, 3.579, 21.662], [9.314, 7.087, 19.588], [7.56, 8.821, 22.142], [4.0, 3.602, 19.564], [1.189, 7.071, 21.851], [10.336, 1.735, 19.765], [5.121, 5.409, 19.725], [7.817, 8.914, 20.004], [9.214, 3.563, 19.547], [8.925, 5.329, 23.618], [3.721, 10.569, 21.656], [1.188, 3.572, 21.851], [2.589, 1.805, 20.041], [5.091, 8.756, 19.728], [2.585, 5.333, 19.946], [2.635, 3.498, 18.143], [1.317, 1.901, 18.383], [5.186, 10.442, 17.819], [10.22, 10.571, 23.247], [3.91, 7.06, 19.528], [0.87, 8.819, 23.668], [0.864, 1.823, 23.669], [4.97, 3.572, 23.247], [5.344, 3.655, 17.941], [0.868, 5.319, 23.668], [7.859, 5.252, 19.988], [3.677, 8.822, 23.61], [3.945, 10.543, 19.558], [10.219, 3.572, 23.245], [6.566, 8.84, 18.297], [4.342, 5.641, 15.637], [6.488, 1.806, 18.171], [6.444, 10.57, 21.848], [8.967, 7.073, 21.659], [6.682, 3.987, 14.182], [8.792, 7.202, 16.145], [2.302, 2.996, 14.29], [1.264, 1.947, 16.276], [6.111, 8.851, 10.476], [7.182, 10.512, 15.214], [1.659, 0.797, 10.424], [4.88, 3.497, 15.514], [9.136, 1.228, 15.572], [7.745, 10.562, 17.987], [6.866, 8.466, 16.206], [1.497, 9.385, 16.143], [1.581, 4.794, 16.204], [0.028, 10.594, 15.704], [3.578, 10.285, 16.096], [7.009, 5.674, 16.31], [5.441, 6.999, 15.733], [4.374, 8.357, 15.32], [8.246, 3.365, 15.669], [5.3, 7.082, 17.747]]}, "run_times": ["melt and quench of 2 cells with the learned potential PET-MAD, 64 runs (164 atoms): 2,000 to 4,723 s each on 4 vCPUs (AMD EPYC, Intel Xeon).", "r²SCAN relaxation, 128 runs (164 atoms): 108 to 701 s each on 16 vCPUs (AMD EPYC, Intel Xeon).", "HSE06 single point, 4 runs (164 atoms): 412 to 460 s each on 16 vCPUs (AMD EPYC)."]}